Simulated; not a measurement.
{"formula": "PbHoCuSe3", "space_group": "Pnma", "property": "band gap under pressure", "method": {"name": "r²SCAN, from cells of slightly less and more volume with the shape and atoms relaxed, at 0 K", "program": "our DFT code", "known_error": "In our tests of r²SCAN on nine mostly stiff crystals without moments, the gap's dE/d ln V was on average 1.0 eV from the measured one and its dE/dP 7 meV per GPa, though a soft crystal's error per GPa can be many times that; none of those tests used our PAW files with 4f in the core."}, "notes": ["With 4f held in the core, the band edges are those of the other electrons, and the real crystal may have a 4f level between them.", "The slopes leave out spin–orbit coupling, which can change them.", "The remaining notes are on the crystal's structure and ground state.", "Ho is calculated as trivalent, with its 4f electrons held in the core, so their moment and levels are left out. Its PAW file is pslibrary's, regenerated with an added f projector that was set by agreement with VASP.", "r²SCAN puts Cu's and Ag's filled d levels too high, so such a compound's gap is typically 0.6 to 1.1 eV too narrow, and can close.", "With spin–orbit coupling a gap in r²SCAN is usually too narrow, so it needn't be nearer the real one than the gap without."], "caution": "Some of these results are doubtful; see the notes after them.", "values": {"gap_slope_with_pressure_meV_per_GPa": -8.5, "gap_slope_with_log_volume_eV": 0.45, "least_direct_gap_slope_with_log_volume_eV": -0.67, "hydrostatic_bulk_modulus_GPa": 52.9}, "structure": {"cell": {"a": 10.564, "b": 4.041, "c": 13.549}, "sites": [["Pb", "4c", 0.2231, 0.25, 0.0042], ["Ho", "4c", 0.4799, 0.25, 0.2432], ["Cu", "4c", 0.2638, 0.25, 0.7212], ["Se", "4c", 0.0873, 0.25, 0.6073], ["Se", "4c", 0.2336, 0.25, 0.329], ["Se", "4c", 0.4534, 0.25, 0.6158]], "relaxed_in": "r²SCAN", "starting_structure": "a calculated one from the Materials Project"}, "ground_state": {"method": "r²SCAN", "program": "Our DFT code, and our DFT code for spin–orbit coupling", "energy_above_hull_meV_per_atom": 0, "band_gap_eV": 1.48, "band_gap_with_spin_orbit_eV": 1.07, "magnetic_order_without_4f_moments": "none"}, "notes_on_the_results": {"notes": ["With 2% less and more volume (steps of 0.02 in ln V), and the shape and atoms relaxed, the pressure changes by +1.11 and −1.01 GPa, which is a bulk modulus of 52.9 GPa. Each 1% of volume changes a by 0.33%, b by 0.27% and c by 0.41%.", "The r²SCAN gap changes by −8 meV when squeezed and by +10 meV when stretched, so dE/d ln V is 0.45 eV and dE/dP is −8.5 meV per GPa.", "The least direct gap changes by +12 meV when squeezed and by −15 meV when stretched, so its dE/d ln V is −0.67 eV and its dE/dP is 12.7 meV per GPa.", "A slope of under 1 eV in the volume is within the method's error, so even its sign is unsure.", "The remaining notes are on the crystal's structure and ground state.", "The earlier builds can't add it with PAW files that hold 4f electrons in the core. The two runs' gaps are 1.06 eV with the coupling and 1.46 eV without it, and the gap that is given adds that change to the ground state's own."]}, "run_times": {"this_property": ["Our DFT code, r²SCAN relaxation in a fixed cell, 6 runs (24 atoms, 72 k-points): from 54 s (3 steps) to 2.0 min (5 steps) on 16 vCPUs (Intel Xeon), summing to 8.2 min.", "Our DFT code, r²SCAN single point with band energies, 3 runs (24 atoms, 20 k-points, bands at 24 k-points): 7 to 17 s each on 16 vCPUs, summing to 32 s.", "Together these used 2.3 vCPU-hours."]}}